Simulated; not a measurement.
{"formula": "BaAl2SnS6", "space_group": "C2/c", "property": "band gap", "method": {"name": "HSE06, without phonons or spin–orbit coupling, but for the values that name the coupling", "program": "dft", "known_error": "In our tests on 150 semiconductors to which it gave 1 to 4 eV, HSE06 missed the measured gap by 0.3 eV on average, and was up to about 1 eV too narrow in ionic ones."}, "notes": ["The change that spin–orbit coupling makes to the gap is from HSE06 made self-consistent with it."], "caution": "The crystal's structure or ground state is in some doubt; see the notes after the results.", "values": {"band_gap_eV": 1.57, "gap_type": "direct", "valence_top_at": "Γ", "conduction_bottom_at": "Γ", "least_direct_gap_eV": 1.57, "band_gap_with_spin_orbit_eV": 1.54, "least_direct_gap_with_spin_orbit_eV": 1.54}, "structure": {"cell": {"a": 12.638, "b": 11.273, "c": 6.945, "beta": 107.38}, "sites": [["Ba", "4e", 0, 0.1765, 0.25], ["Al", "8f", 0.2087, 0.0912, 0.7791], ["Sn", "4e", 0, 0.6034, 0.25], ["S", "8f", 0.1034, 0.4162, 0.1323], ["S", "8f", 0.1487, 0.2753, 0.6708], ["S", "8f", 0.1375, 0.0329, 0.0179]], "relaxed_in": "r²SCAN+rVV10", "starting_structure": "a calculated one from the Alexandria database"}, "ground_state": {"method": "r²SCAN+rVV10", "program": "dft", "energy_above_hull_meV_per_atom": 83, "band_gap_eV": 1.03, "band_gap_with_spin_orbit_eV": 1.0, "magnetic_order": "none"}, "notes_on_the_results": {"notes": ["The remaining notes are on the crystal's structure and ground state.", "The crystal's relaxation moved far from the starting structure."]}, "run_times": {"this_property": ["HSE06 single point with band energies (20 atoms, 36 k-points, bands at 5 k-points): 25 s on 32 vCPUs (AMD EPYC).", "HSE06 single point (20 atoms, 12 k-points): 14 s on 16 vCPUs (AMD EPYC).", "HSE06+SOC single point (20 atoms, 12 k-points): 83 s on 16 vCPUs (AMD EPYC).", "Together these used 39 vCPU-minutes."]}}